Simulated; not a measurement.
{"formula": "Y6Pd13Al4", "space_group": "Im-3m", "property": "optical response and colour of a metal", "method": {"name": "r²SCAN", "program": "dft", "known_error": "In our tests on 21 metals, its reflectance near 633 nm missed the measured one by 4 percentage points in the median, but by 19 to 28 in copper, TiN and AuAl₂, and in an earlier test by 38 in VN."}, "notes": ["The spectrum is that of independent particles, without local fields or spin–orbit coupling. The free electrons' damping isn't calculated, but taken as 0.1 eV. The transitions between bands are smeared by 0.1 eV, and their lifetimes, which would smooth peaks and dips, are left out.", "A reflectance is a flat surface's at normal incidence, and the colour is that of its mirror reflection in daylight. They and ε are means over polarisations. The film is free-standing and has that mean ε, and the sunlight is AM1.5G. The sphere is far smaller than the wavelength, and a value for a range is a mean over photon energy. The dip is the lowest clear local minimum from 390 to 750 nm, and its place is only rough.", "The lowest plasmon is taken as the first energy at which ε₁ rises through zero with an ε₂ under 2, or under 5 if that zero is sharp. The strongest peak of energy loss can lie far higher. Over 8 eV ε₁ often grazes zero, so the plasmon can be many eV wide, and another zero could have counted. Its energy hasn't been tested against measurement."], "structure": {"cell": {"a": 9.478}, "sites": [["Y", "12e", 0.3007, 0, 0], ["Pd", "2a", 0, 0, 0], ["Pd", "24h", 0, 0.3241, 0.3241], ["Al", "8c", 0.25, 0.25, 0.25]], "relaxed_in": "r²SCAN", "starting_structure": "a guess, made by putting other elements into another crystal's structure, and relaxing or resizing it with learned potentials"}, "values": {"unscreened_plasma_energy_of_free_electrons_eV": 2.92, "lowest_plasmon_eV": 11.99, "interband_onset_eV": null, "reflectance_percent": {"450 nm": 46, "550 nm": 48, "633 nm": 56, "650 nm": 57}, "permittivity_at_633_nm": {"ε1": -4.6, "ε2": 15}, "dip_in_reflectance": {"wavelength_nm": 500, "reflectance_percent": 43}, "interband_ε2": {"0.5 eV": 76, "0.75 eV": 59, "1 eV": 56, "1.25 eV": 26, "1.5 eV": 17, "2 eV": 14, "3 eV": 13, "5 eV": 6.2}, "plasmonic_quality_−ε1/ε2_at_633_nm": 0.31, "colour_CIELAB": {"L*": 75, "a*": 7, "b*": 3, "C*": 7}, "sunlight_absorbed_by_an_opaque_piece_percent": 40, "daylight_through_a_10_nm_film_percent": 34, "absorption_of_a_small_sphere_in_water_um2_per_um3": {"400 to 700 nm": 19, "700 to 1350 nm": 5.7}, "mean_interband_ε2_from_800_to_2500_nm": 45}, "ground_state": {"method": "r²SCAN", "program": "dft", "energy_above_hull_meV_per_atom": 0, "magnetic_order": "none"}, "notes_on_the_results": {"notes": ["The mean ε₁ first rises through zero at 2.39 eV, but with an ε₂ of 11 that is too damped to count as a plasmon. The lowest zero that is sharp, or has little loss, is the plasmon at 11.99 eV.", "Up to 8 eV, the mean ε₂ of the transitions between bands has a local peak of 14 at 2.9 eV. It is already over 1 at 0.3 eV, the lowest energy that is looked at, so no onset is given. A clear window, in which it stays under 1 just above the plasmon, is looked for only where the plasmon lies under 5 eV.", "The absorption of a small sphere of it in water has no strong, clear peak between 0.5 and 5 eV, but rises to 76 μm² per μm³ by 5 eV. The sphere's plasmon needs ε₁ near −3.5 and a small ε₂."]}, "run_times": {"this_property": ["r²SCAN single point with independent-particle optics (23 atoms, 6×6×6 k-mesh, 376 bands, k·p interpolation between the k-points): 4.3 min on 4 vCPUs (Intel Xeon)."]}}